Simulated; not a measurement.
{"formula": "ZrF4", "space_group": "C2/c", "property": "refractive index and optical absorption", "method": {"name": "r²SCAN by independent particles, moved to HSE06's gap, without excitons, local fields, phonons or spin–orbit coupling", "program": "dft", "known_error": "In our tests on 54 crystals with direct gaps over 1.2 eV, it missed the refractive index measured below the gap by 3% on average, while Abbe numbers were about a quarter too high, and absorption near the edge was often only half the measured."}, "notes": ["The onsets rest on HSE06's gap, which is too narrow in such halides, and leave out excitons, which lower a real edge and so take back part of that error. In our tests on five, that gap lay from 1.5 eV under the measured edge of absorption to 0.3 above it.", "The remaining notes are on the crystal's structure and ground state.", "A real form can lie above another if it is made at high pressure or temperature. DFT can also misrank two forms, as r²SCAN puts rutile above anatase, and hcp Co above bcc.", "The gap of a halide in r²SCAN is typically 25 to 35% too narrow, by our tests."], "structure": {"cell": {"a": 11.826, "b": 9.976, "c": 7.729, "beta": 126.15}, "sites": [["Zr", "4e", 0, 0.214, 0.25], ["Zr", "8f", 0.2053, 0.4287, 0.8328], ["F", "4c", 0.25, 0.25, 0], ["F", "4e", 0, 0.6068, 0.25], ["F", "8f", 0.1095, 0.2925, 0.5754], ["F", "8f", 0.1172, 0.0541, 0.4556], ["F", "8f", 0.1183, 0.3794, 0.2827], ["F", "8f", 0.1232, 0.1534, 0.1502], ["F", "8f", 0.2121, 0.4707, 0.1063]], "relaxed_in": "r²SCAN", "starting_structure": "a calculated one from the Materials Project"}, "values": {"refractive_index_at_long_wavelengths": 1.6, "electronic_permittivity": 2.55, "refractive_index_at_589_nm": 1.61, "refractive_index_at_589_nm_by_polarisation": {"at 55° from a": 1.58, "along b": 1.62, "at 19° from c": 1.63}, "birefringence_at_long_wavelengths": 0.048, "birefringence_at_589_nm": 0.05, "abbe_number": 73, "onset_of_direct_absorption_at_1_per_μm_eV": 7.67, "onset_above_band_gap_eV": 0.62, "onset_of_direct_absorption_at_10_per_μm_eV": 8.27, "direct_absorption_at_589_nm_per_μm": 0, "efficiency_of_an_ideal_solar_cell_0.5_μm_thick_by_direct_absorption_percent": 0.0}, "measured": ["Measured: refractive index 1.59 (monoclinic, at 589 nm, single value).", "Measured: refractive index 1.59 (monoclinic, at 589 nm)."], "ground_state": {"method": "r²SCAN", "program": "dft", "energy_above_hull_meV_per_atom": 6, "magnetic_order": "none"}, "notes_on_the_results": {"notes": ["Every transition is moved up by 1.57 eV, which makes the least direct gap 7.16 eV, as in HSE06. The band gap in HSE06 is 7.05 eV, and without phonons nothing is absorbed between the two.", "The transition across r²SCAN's least direct gap, at Γ, is forbidden or nearly so: its Kane energy 2|p|²/m is under 0.01 eV. The first transition at that point whose mean Kane energy is 1 eV or more lies 1.69 eV higher.", "Direct absorption that is under 1 per μm, but can still matter in a thick piece, begins at the least direct gap of 7.16 eV.", "Some polarisation reaches 1 per μm at 7.64 eV, and at 7.73 eV all of them do, a spread of 0.10 eV. The first polarisation lies at 49° from a and the last at 26° from c, 76° apart.", "Up to 14 eV, the mean ε₂, smoothed, has a peak of 4.8 at 11.8 eV.", "The remaining notes are on the crystal's structure and ground state.", "The crystal lies 6 meV per atom above another structure of this formula, a measured one (COD 2019609) in space group P2_1/c."]}, "run_times": {"this_property": ["HSE06 single point with band energies (30 atoms, 18 k-points, bands at 5 k-points): 40 s on 16 vCPUs (AMD EPYC).", "r²SCAN single point with independent-particle optics (30 atoms, 45 k-points, 118 empty bands): 14 min on 4 vCPUs (AMD EPYC).", "r²SCAN single point with independent-particle optics (30 atoms, 45 k-points, 1 k-point for the optics, 88 empty bands): 15 s on 16 vCPUs (AMD EPYC).", "Together these used 72 vCPU-minutes."]}}